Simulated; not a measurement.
{"step": "Rh(C2H4)2(Cp)* → Rh(C2H4)2* + (Cp)*", "covered_by": "NH*, 6 in the cell, or 3.8 a nm²", "abbreviations": {"Cp": "cyclopentadienyl, C5H5"}, "face": "Rh(111)", "about": "Part of a network of reactions for the thermal atomic layer deposition of Rh on itself. The slab was cut from the crystal at rev-vdW-DF2's lattice (a = 3.811 Å), and is 6.6 Å thick, with its lowest 50% of atoms held. In rev-vdW-DF2's tests of this slab with Cl, CO and an adatom, a finer k-mesh than the energies' moved an energy of adsorption by up to 0.01 eV (0.6%), a wider cell (where the site was the same) by 0.04 eV (2.1%), and more held layers by 0.06 eV (3.0%), where the percentages are of those energies' mean size. The clean slab has no moment in rev-vdW-DF2, but r²SCAN+rVV10 has a magnetic state that is 3 meV an atom lower, which isn't used.", "method": "Plane-wave PAW DFT in our DFT code. rev-vdW-DF2 made the structures and vibrations, from starts that learned potentials proposed, and r²SCAN+rVV10, optB88-vdW and RPBE are single points on those structures. optB88-vdW is close kin to rev-vdW-DF2, so their agreement shows little. RPBE has no dispersion, so it binds large fragments too weakly, to the slab and to each other. A star marks what is adsorbed. Energies are electronic, with no zero-point energy unless they say so. PET-MAD ran with D3 dispersion. The slab is Rh100, with its lowest 50 atoms held, in a cell of 1.57 nm² by 27.5 Å, with a dipole correction. Its k-mesh is 2×2 shifted for structures and 3×3 for energies, which are extrapolated from a Gaussian smearing of 0.2 eV. Each energy had a search for lower electronic states. rev-vdW-DF2's also tested for a magnet, and the other methods have spin only where it found one. In a bond or a structure the slab's atoms are marked (s) and the layer's (l), and z is from the slab's highest atom under the layer alone. Atoms count as bonded within 1.22 times the sum of their covalent radii plus 0.1 Å, and hollows of different stacking aren't told apart. Wavenumbers are with the slab held still, so by the reduced mass the stretch of a bond to one of its atoms is too low, by up to about half where that atom is much the lighter. The layer is held still too, so the stretch of a heavy atom's bond to one of its light atoms can be several times too low. The layer's copies are spectators, and whatever the equation names is added to them. Every structure has that same count, which stay whole on the slab but are arranged anew, and its energy is taken against the layer alone, as its own search arranged it, which needn't be the lowest way. What is added can squeeze the spectators into the rest of a small cell, which can cost more than on a wide face at this coverage. Only a metal atom that is added, bare or in a complex, may bond to spectators, and not if one of its ligands is their like. Any other bond to one counts as another species, and so as another step. Whether such a layer would form, or last at a process's temperature, isn't tested here. Each reactant and product is at its lowest found, in a cell of its own with the whole layer. But Rh(C2H4)2(Cp)* was sought by landing the free molecule, so a lower form may lie behind a barrier. A path may pass through such a form, and the values still count from the given one.", "the_layer_alone_in_rev-vdW-DF2": {"copies_by_their_bonds": {"N to 3 Rh": 6}}, "search": "The learned potential PET-MAD began 32 scans, tried tops in 80 further arrangements of the spectators, and refined the lowest. DFT tried 4 of its lowest paths, and a lower one may exist. Moves between sites, of the spectators too, are taken to be faster than the step.", "known_errors": ["Against 15 barriers of small molecules on Ru, Rh, Ir and NiAl, derived from measurements (three are those of functionals that match molecular beams, one of them RPBE), the mean absolute error was 0.41 eV (46% of the mean size) in rev-vdW-DF2, 0.50 (55%) in r²SCAN+rVV10, 0.35 (39%) in optB88-vdW and 0.16 (18%) in RPBE. On average rev-vdW-DF2 put the 7 from the gas 0.56 eV (77%) too low, the 5 splittings on the surface 0.29 eV (31%) too low and the 3 recombinations 0.28 eV (22%) too high. In rev-vdW-DF2, 29 differences between them of over 0.2 eV (0.87 on average) were 58% off, and 86% had the right sign. So rev-vdW-DF2 missed our pass mark (0.2 eV and 25%, with differences under 50% off and 85% right in sign). RPBE met it. Trends between faces are barely tested. No measured case had a halogen, a precursor or a large ligand, or was on Mo or a silicide.", "In all 26 whole reactions that were checked against tabulated enthalpies (of metal halides, carbonyls and RuO₄), all four methods put the way from the gaseous precursor to the film too far uphill, by a mean 1.6 to 1.9 eV a molecule (47% to 57% of the mean size). Their spread doesn't show this error, and how it's shared among the steps is unknown.", "That check is of clean faces. Among spectators only two values were checked, water's binding among O on Ru and CO's barrier to burning among O on Rh (with 0.44 of a layer, against the measured 0.5), and the mean absolute error was 0.18 eV (20% of the mean size) in rev-vdW-DF2, 0.33 (37%) in r²SCAN+rVV10, 0.18 (21%) in optB88-vdW and 0.27 (30%) in RPBE. These are too few for a pass.", "A lower arrangement may exist. A fragment that is no step's reactant has seldom had such a start.", "Of 161 random states and tops on covered faces, a search twice as long from another seed found one lower by over 0.1 eV for 29 (18%), by 1.12 eV at most, and only a higher one for 25. It found one for 1 of the 2 that had none.", "In 14 random cases with no spin in the narrower cells, VASP's r²SCAN+rVV10 gave the saddles' heights over their two ends within 0.008 eV of this program's on average (1.0% of their mean size), and 0.04 eV at worst."], "outcome": "On the lowest proposed path DFT couldn't converge this step's saddle, so the barrier is only an estimate, which may be too high or too low. The top is no stationary point: DFT relaxed it with its reacting coordinates held where PET-MAD's path was highest, and with springs on any other bond within the adsorbate that was about to part. Its distances from the slab were held too, as a first relaxation slid away from that point or was otherwise unsound. ", "in_rev-vdW-DF2": {"apart": {"Rh(C2H4)2(Cp)*": "C to 1 Rh (×3)"}, "at_the_top": {"bonds_to_the_slab_Å": {"C14–Rh(s)": [2.2], "C16–Rh(s)": [2.15], "C18–Rh(s)": [2.21], "C20–Rh(s)": [2.18], "C22–Rh(s)": [2.12]}, "own_bonds_Å": {"Rh1–C2": 2.13, "Rh1–C5": 2.11, "C2–C5": 1.41, "Rh1–C8": 2.09, "Rh1–C11": 2.12, "C8–C11": 1.42, "C14–C16": 1.45, "C16–C18": 1.48, "C18–C20": 1.44, "C14–C22": 1.48, "C20–C22": 1.48}, "bader_charge_e": -0.16, "bader_charges_e": {"Rh1": 0.35, "C2": -0.1, "C5": -0.09, "C8": -0.07, "C11": -0.1, "C14": -0.14, "C16": -0.13, "C18": -0.09, "C20": -0.08, "C22": -0.08}, "work_function_eV": {"the_layer_alone": 4.21, "with_it": 3.73}, "moment_of_the_cell_μB": 0.72, "wavenumbers_cm-1": "16i 25 29 54 85 96 104 113 131 137 157 167 314 358 381 387 389 407 430 575 595 602 651 696 734 745 757 762 787 794 814 834 860 864 883 905 917 923 946 962 968 996 1027 1172 1176 1182 1191 1202 1239 1272 1310 1342 1404 1410 1465 1475 2925 2939 2964 2986 2987 2992 3037 3038 3053 3076 3078 3085 3097", "to_the_nearest_spectators_Å": ["H12–H(l) 1.89", "H4–H(l) 2.23", "H23–N(l) 3.04"]}}, "notes": ["The clean face's top is no saddle.", "In RPBE the reactant lies above the free molecule at this structure, so barriers and rates from that state mean little there."], "doubts": ["The barrier to getting through the layer from the gas has no estimate here, and may be what limits this step.", "Some of these results are doubtful; see the notes after them."], "notes_on_the_results": {"doubts": ["The top has a moment, but r²SCAN+rVV10 would make the whole slab a magnet. So that method ran without spin, and its energy includes rev-vdW-DF2's change with spin, of -0.05 eV."]}, "run_times": ["a search for a fragment's layers with the learned potential PET-MAD (162 atoms): 2,649 s on 16 vCPUs (AMD EPYC).", "anneals by molecular dynamics, and relaxations with a learned potential, and not DFT (112 atoms): 134 s on one shared H100.", "relaxations with a learned potential, and not DFT (112 atoms): 1 s on one shared H100.", "rev-vdW-DF2 relaxation of a slab in our DFT code, 4 runs (112 atoms): 78 to 91 s each on 16 vCPUs (AMD EPYC).", "rev-vdW-DF2 single point on a slab in our DFT code, with a search for lower electronic states, 4 runs (112 to 135 atoms): 47 to 1,188 s each on 16 vCPUs (AMD EPYC, Intel Xeon).", "a search for a fragment's poses with the learned potential PET-MAD (123 atoms): 1,338 s on 16 vCPUs (AMD EPYC).", "a search for a step's saddles with the learned potential PET-MAD, 2 runs (123 to 135 atoms): 3,791 to 3,820 s each on 16 vCPUs (AMD EPYC, Intel Xeon).", "a search for a fragment's poses among spectators with the learned potential PET-MAD (135 atoms): 405 s on 16 vCPUs (AMD EPYC).", "rev-vdW-DF2 search for a saddle and its ends in our DFT code, with the learned potential PET-MAD choosing the steps, 2 runs (135 atoms): 20,466 to 31,974 s each on 16 vCPUs (AMD EPYC, Intel Xeon).", "r²SCAN+rVV10 single point on a slab in our DFT code, with a search for lower electronic states, 2 runs (112 to 135 atoms): 288 to 643 s each on 16 vCPUs (AMD EPYC, Intel Xeon).", "optB88-vdW single point on a slab in our DFT code, with a search for lower electronic states (112 atoms): 104 s on 16 vCPUs (AMD EPYC).", "RPBE single point on a slab in our DFT code, with a search for lower electronic states (112 atoms): 91 s on 16 vCPUs (AMD EPYC).", "rev-vdW-DF2 relaxation of a held top in our DFT code, with the learned potential PET-MAD choosing the steps, 2 runs (135 atoms): 1,061 to 2,316 s each on 16 vCPUs (Intel Xeon).", "rev-vdW-DF2 single point on a slab in our DFT code, with a search for lower electronic states (135 atoms): 565 s on 32 vCPUs (Intel Xeon).", "optB88-vdW single point on a slab in our DFT code, with a search for lower electronic states (135 atoms): 1,009 s on 32 vCPUs (Intel Xeon).", "RPBE single point on a slab in our DFT code, with a search for lower electronic states (135 atoms): 284 s on 32 vCPUs (AMD EPYC).", "rev-vdW-DF2 force constants of an adsorbate by finite differences in our DFT code, 4 runs (135 atoms): 2,375 to 3,265 s each on 16 vCPUs (AMD EPYC)."]}